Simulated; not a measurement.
{"formula": "C2H9N4O5P", "space_group": "P-1", "property": "spin–orbit splittings at the band edges", "method": {"name": "r²SCAN with spin–orbit coupling", "program": "dft", "known_error": "In our tests on 11 semiconductors with no atom heavier than tellurium, r²SCAN's split-off energies were typically 5% under the measured ones (in Carrier and Wei, arXiv:cond-mat/0403409), while its gaps are usually too narrow, and its spin splittings have had only one test against measurement (Sakano et al., arXiv:1205.3005)."}, "notes": ["The bands, and so the gap, were made self-consistent with spin–orbit coupling, with no atom moved.", "The crystal has an inversion, which with time reversal keeps every level twofold, so no band's spins are split.", "Coordinates of k are in the reciprocal axes of the conventional cell.", "The remaining notes are on the crystal's structure and ground state.", "In a crystal of molecules, the gap in r²SCAN+rVV10 was typically 35 to 45% narrower than by G₀W₀ in our tests."], "values": {"r²SCAN_gap_without_the_coupling_eV": 5.32, "r²SCAN_gap_with_the_coupling_eV": 5.32, "valence_top_at": "Γ", "conduction_bottom_at": "zone-boundary point k = (0.5, 0.5, 0)", "valence_spin_splitting_meV": 0, "valence_spin_splitting_coefficient_α_eV_Å": 0, "conduction_spin_splitting_meV": 0, "conduction_spin_splitting_coefficient_α_eV_Å": 0}, "structure": {"cell": {"a": 6.591, "b": 8.212, "c": 8.34, "alpha": 61.78, "beta": 75.69, "gamma": 82.38}, "sites": [["C", "2i", 0.0708, 0.0831, 0.2791], ["C", "2i", 0.1643, 0.0807, 0.779], ["H", "2i", 0.0612, 0.6998, 0.6653], ["H", "2i", 0.0726, 0.3258, 0.7746], ["H", "2i", 0.1205, 0.7993, 0.2331], ["H", "2i", 0.2067, 0.2556, 0.3283], ["H", "2i", 0.2384, 0.8443, 0.7561], ["H", "2i", 0.3129, 0.5007, 0.4811], ["H", "2i", 0.3851, 0.1691, 0.8501], ["H", "2i", 0.4761, 1.0052, 0.7733], ["H", "2i", 0.5165, 0.6681, 0.9675], ["P", "2i", 0.4537, 0.5326, 0.744], ["O", "2i", 0.2255, 0.9836, 0.2667], ["O", "2i", 0.2848, 0.5405, 0.6466], ["O", "2i", 0.3213, 0.4663, 0.3775], ["O", "2i", 0.4453, 0.6863, 0.7973], ["O", "2i", 0.4328, 0.3392, 0.9241], ["N", "2i", 0.0211, 0.2067, 0.791], ["N", "2i", 0.0701, 0.2248, 0.3155], ["N", "2i", 0.1217, 0.944, 0.7455], ["N", "2i", 0.3544, 0.0832, 0.8028]], "relaxed_in": "r²SCAN+rVV10", "starting_structure": "a calculated one from the Materials Project"}, "ground_state": {"method": "r²SCAN+rVV10", "program": "dft", "energy_above_hull_meV_per_atom": 25, "magnetic_order": "none"}, "notes_on_the_results": {"notes": ["Without the coupling, neither edge is a threefold level that lies clear of the other bands, so no split-off energy is given."]}, "run_times": {"this_property": ["r²SCAN single point, 2 runs (42 atoms): 8 s (36 k-points) and 17 s (120 k-points) on 16 vCPUs (AMD EPYC).", "r²SCAN single point with band energies, 3 runs (42 atoms, 36 k-points): from 9 s (bands at 30 k-points) to 18 s (bands at 117 k-points) on 16 vCPUs (AMD EPYC), summing to 38 s.", "r²SCAN+SOC single point with band energies (42 atoms, 36 k-points, with a search for the band edges over many further k-points): 24 s on 16 vCPUs (AMD EPYC).", "Together these used 23 vCPU-minutes."]}}